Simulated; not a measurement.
{"formula": "Cu7Ag", "space_group": "Cmmm", "property": "electric field gradients and quadrupole couplings", "method": {"name": "r²SCAN", "program": "dft", "known_error": "In our tests on 74 crystals, 83 quadrupole couplings of various elements lay typically 10% from the measured ones, and within 25% four times in five, though small ones can be far off."}, "notes": ["The gradients are for atoms at rest. Vzz is the tensor's principal value of largest size. A coupling is the size of eQVzz/h, for the isotope's tabulated quadrupole moment Q (Stone, IAEA, INDC(NDS)-0833, 2021). A site's number counts its element's sites in the structure's order."], "caution": "Some of these results are doubtful; see the notes after them.", "structure": {"cell": {"a": 5.189, "b": 10.359, "c": 3.631}, "sites": [["Cu", "2a", 0, 0, 0], ["Cu", "4i", 0, 0.2456, 0], ["Cu", "8q", 0.2419, 0.1298, 0.5], ["Ag", "2b", 0.5, 0, 0]], "relaxed_in": "r²SCAN", "starting_structure": "a calculated one from the Open Quantum Materials Database"}, "values": {"sites": {"Cu1": {"Vzz_1e21_V_per_m2": 0.46, "asymmetry": 0.21, "Vzz_axis": "along c", "isotope": "63Cu", "quadrupole_coupling_size_MHz": 2.46, "highest_NQR_line_MHz": 1.24}, "Cu2": {"Vzz_1e21_V_per_m2": -0.25, "asymmetry": 0.52, "Vzz_axis": "along c", "isotope": "63Cu", "quadrupole_coupling_size_MHz": 1.33, "highest_NQR_line_MHz": 0.694}, "Cu3": {"Vzz_1e21_V_per_m2": 0.31, "asymmetry": 0.11, "Vzz_axis": "at 43° to its shortest bond (to Cu)", "isotope": "63Cu", "quadrupole_coupling_size_MHz": 1.67, "highest_NQR_line_MHz": 0.835}, "Ag": {"Vzz_1e21_V_per_m2": 0.95, "asymmetry": 0.69}}}, "ground_state": {"method": "r²SCAN", "program": "dft", "energy_above_hull_meV_per_atom": 57, "magnetic_order": "none"}, "notes_on_the_results": {"notes": ["At Cu1, a coarser mesh of k-points changes the gradient by 14%.", "At Cu2, a coarser mesh of k-points changes the gradient by 16%.", "At Cu3, a coarser mesh of k-points changes the gradient by 15%.", "By Löwdin's projections, Cu1's d orbitals hold 9.81 electrons, and dxy + dx²−y² − (dxz + dyz)/2 − dz² is 0.00, with z along the axis of Vzz; Cu2's d orbitals hold 9.81 electrons, and dxy + dx²−y² − (dxz + dyz)/2 − dz² is 0.00, with z along the axis of Vzz; Cu3's d orbitals hold 9.81 electrons, and dxy + dx²−y² − (dxz + dyz)/2 − dz² is 0.00, with z along the axis of Vzz. These counts move charge from anions to cations, so they compare only between sites with like neighbours, and to about 0.03 electron. A positive imbalance makes Vzz more positive, but uneven p orbitals, which aren't counted, often outweigh it.", "At Ag, a coarser mesh of k-points may change the gradient by up to a quarter, or by 0.04 × 10²¹ V/m² where it is small.", "The remaining notes are on the crystal's structure and ground state.", "Another structure of this formula, one from OQMD in space group Pmmm, lies 6 meV per atom below the crystal."]}, "run_times": {"this_property": ["r²SCAN single point with electric field gradients, 2 runs (8 atoms): 16 s (1,920 k-points) and 20 s (3,840 k-points) on 16 vCPUs (AMD EPYC).", "r²SCAN single point (8 atoms, 896 k-points): 40 s on 4 vCPUs (Intel Xeon).", "Together these used 12 vCPU-minutes."]}}